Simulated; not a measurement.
{"material": "amorphous SiO₂/largely crystalline HfO₂ with an oxide layer of Be, at 10.9×10¹⁴ cations/cm²", "family": "thinner and thicker dipole layers between amorphous silica and largely crystalline hafnia", "design": {"dopant": "Be", "codopant": null, "share": 50, "cations": 12}, "added_cations_1e14_per_cm2": {"Be": 10.88}, "method": "Learned potentials made this structure. NEP89 quenched the two films, and PET-MAD relaxed them, and then, with every mass set to 25 u, melted the middle of the stack at 5000 K, held it at 3200 K for 4.5 ps, cooled it to 1400 K in 9 ps and then to 100 K, and relaxed it. r²SCAN at 500 eV (PAW, Γ point, dipole correction) then relaxed it for up to 12 steps, towards 0.12 eV/Å. Atoms tagged 0 stayed where the potentials put them, and those tagged 2 moved as one body. The undoped stacks' and crystalline oxides' values were calculated beforehand in the DFT code, with the same PAW files. A threshold shift is the vacuum step of a blank, which is the same stack with a layer of HfO₂, less this stack's. The blank's layer has as many cations as this one. What HSE06 adds to the blank is taken from a blank with eight. No cell was tested for whether bonds still join the silica to the hafnia.", "check_against_measurements": "At this dose the method failed its check. With La, Al and Y, mean shifts from the blank were 0.37 V off, where predicting no shift gives 0.29, though the three came out in the measured order. From the stack with no layer, which wasn't the check's zero, they were 0.20 V off. The measured values were interpolated or scaled from other doses, and the other elements and quantities are unchecked at this one. No measured shift was compared for Be.", "limits": "There is no silicon channel, gate metal or fixed charge, and the layer was put at the interface by hand. The potentials have no explicit long-range electrostatics. PET-MAD's energies favour large dipoles more than r²SCAN's do, so it probably exaggerates differences between layers. The slab's free faces can set its gap. The melt's height is fixed by an assumed volume for each oxide, which the added thickness mostly repeats.", "note": "This is one small glass. Its step scatters from glass to glass by 0.6 to 1.2 V, depending on the layer, so only the mean of many is a prediction. A state's shares are as the DFT code divides it among the atoms, and another division would give other shares.", "zero_of_the_shifts": "The blank only adds HfO₂ to HfO₂, which should shift nothing, yet its vacuum step lies 0.41 ± 0.05 V from that of the stack with no layer, for an unknown cause. So the zero of these shifts is unsure by about that much, and those from the blank were mostly more negative than the measured ones. This layer's mean shift is negative from the blank and positive from the stack with no layer, so the calculation doesn't show which way it moves a threshold.", "threshold_shift_of_all_cells_V": {"mean": -0.054, "standard_error": 0.084, "cells": 128, "mean_from_the_stack_with_no_layer": 0.356}, "r2SCAN": {"vacuum_step_hafnia_less_silica_eV": -2.246, "slab_gap_eV": 3.78, "highest_filled_state_shares": {"O": 0.95, "Si": 0.03, "Hf": 0.0, "Be": 0.03}, "lowest_empty_state_shares": {"O": 0.4, "Si": 0.0, "Hf": 0.6, "Be": 0.0}, "threshold_shift_V": 0.696, "largest_force_left_eV_per_angstrom": 0.07, "dopants": {"Be": {"effective_coordination_number": 3.26, "oxygen_bond_angstrom": 1.592, "share_of_its_oxygens_on_Si": 0.63, "share_of_its_oxygens_on_Hf": 0.4}}, "Si_O_Si_bridges": 38, "oxygens_on_one_Si": 21, "O_O_bonds": 0}, "structure_from_the_learned_potentials": {"cell_angstrom": [10.5, 10.5, 28.0], "elements": "O Si Si O O O Si O O O O Si O Si Si O Si Si O O O Si Si O O O O O O O O O Si O O O Si Si O O O Si O O O O Si O Si O Si O O O O Si O O Si Si O O Si Si O O Si O Si O O O Hf O O Hf O O Hf O O O Hf Hf Hf O O Hf O O Hf O O Hf O O O Hf O O O O O O Hf Hf O O O O O O O O O O O Hf Hf O O O O O O Hf Hf O O Hf O O Hf Hf Hf O O O O Hf O Hf Hf Hf O Be O O O Be Be Be O Be O O Be Be O O Be O Be Be Be O O Be", "tags": "110111100111101011111011101101111001010000000011000001100111110010010000122122112221122122111222111111122111211212221221112122122211222221111221111111111111111111111111", "positions_angstrom": [[1.428, 2.388, 9.44], [1.717, 7.887, 9.288], [0.545, 3.571, 8.791], [5.989, 2.126, 14.489], [0.052, 4.602, 9.939], [5.86, 5.251, 12.228], [7.19, 4.52, 11.616], [4.433, 6.752, 5.204], [5.133, 9.379, 5.7], [9.029, 9.437, 10.586], [4.857, 5.522, 9.435], [9.985, 5.972, 10.627], [0.364, 5.93, 12.08], [8.955, 9.348, 6.841], [7.796, 7.591, 14.079], [5.259, 4.156, 5.26], [4.381, 2.427, 14.357], [0.481, 3.707, 14.528], [3.534, 10.169, 11.946], [7.347, 0.701, 9.485], [4.834, 7.608, 11.6], [8.358, 6.497, 8.095], [4.5, 0.969, 11.775], [5.982, 0.752, 12.406], [4.764, 1.289, 10.199], [4.256, 7.725, 7.642], [8.764, 6.467, 9.639], [9.778, 4.827, 14.352], [6.817, 6.023, 8.018], [4.232, 3.941, 14.813], [8.598, 5.394, 11.846], [9.406, 7.468, 13.68], [5.813, 0.257, 9.44], [9.848, 2.943, 7.817], [9.446, 10.3, 8.055], [3.369, 1.291, 14.898], [4.066, 5.213, 5.638], [0.755, 1.33, 10.5], [5.896, 3.523, 7.671], [5.955, 1.586, 5.745], [10.474, 4.151, 5.528], [6.244, 3.152, 6.125], [1.408, 8.662, 7.878], [2.59, 8.597, 5.637], [10.284, 9.016, 5.915], [8.441, 7.936, 7.415], [4.526, 6.23, 12.411], [7.32, 3.103, 12.404], [6.064, 0.06, 6.359], [7.864, 3.404, 5.938], [1.165, 8.214, 6.345], [2.559, 4.74, 5.191], [1.379, 4.453, 7.694], [5.626, 9.376, 10.333], [3.87, 2.295, 12.656], [1.242, 4.994, 6.142], [0.971, 6.608, 6.174], [2.412, 6.456, 9.048], [7.007, 1.734, 13.235], [8.88, 0.172, 9.582], [0.062, 10.029, 14.394], [6.981, 4.21, 10.024], [9.262, 3.897, 6.602], [3.867, 6.323, 8.431], [2.778, 8.618, 10.262], [5.434, 0.229, 7.858], [4.122, 8.143, 6.044], [0.359, 7.517, 10.116], [6.134, 4.733, 8.732], [9.126, 5.378, 7.244], [7.634, 10.082, 6.202], [3.843, 5.244, 7.237], [5.5, 5.475, 15.248], [5.562, 7.787, 20.993], [5.561, 0.01, 20.799], [0.348, 2.458, 17.099], [9.062, 7.786, 20.991], [7.314, 5.3, 22.754], [1.965, 10.349, 15.072], [7.398, 3.968, 18.978], [9.064, 0.01, 20.8], [0.311, 2.859, 22.804], [9.062, 4.007, 22.381], [9.131, 5.097, 18.6], [7.262, 2.697, 17.474], [3.811, 5.301, 22.754], [9.06, 2.536, 20.991], [3.32, 7.634, 17.332], [3.811, 8.109, 22.806], [7.311, 2.859, 22.809], [8.93, 0.026, 18.667], [7.315, 1.279, 19.172], [6.152, 4.323, 16.838], [9.063, 9.256, 22.383], [0.312, 8.108, 22.805], [0.312, 0.051, 22.756], [7.049, 8.156, 12.801], [2.2, 4.673, 18.648], [3.92, 6.522, 19.154], [2.752, 8.717, 15.691], [7.336, 6.569, 19.004], [9.491, 8.682, 17.99], [0.228, 3.857, 18.667], [0.311, 5.301, 22.754], [2.062, 4.006, 22.38], [7.745, 7.793, 17.282], [4.145, 3.928, 18.745], [5.312, 6.759, 16.904], [7.312, 0.049, 22.756], [3.748, 1.214, 19.233], [7.384, 6.027, 14.65], [9.063, 5.26, 20.796], [1.084, 3.948, 15.986], [2.062, 0.009, 20.799], [5.562, 5.261, 20.798], [5.562, 2.536, 20.994], [7.066, 9.458, 18.207], [5.562, 4.007, 22.381], [7.311, 6.672, 21.28], [0.29, 0.918, 19.109], [5.376, 1.757, 17.458], [8.992, 6.238, 16.87], [2.062, 2.535, 20.991], [8.895, 3.815, 16.732], [3.812, 2.86, 22.807], [3.811, 1.42, 21.282], [5.609, 5.327, 18.615], [7.312, 8.108, 22.808], [2.061, 5.26, 20.798], [2.062, 9.256, 22.382], [0.161, 6.497, 19.139], [4.008, 9.459, 18.131], [0.311, 6.671, 21.28], [5.563, 9.257, 22.383], [0.31, 1.42, 21.281], [2.061, 7.787, 20.989], [3.812, 0.05, 22.757], [1.633, 8.58, 18.312], [1.352, 0.532, 16.803], [2.129, 0.004, 18.636], [0.86, 8.905, 12.267], [7.311, 1.421, 21.282], [3.811, 6.672, 21.28], [5.505, 0.161, 18.677], [1.558, 3.9, 13.293], [8.93, 5.111, 15.73], [0.049, 2.124, 14.767], [8.948, 1.342, 17.189], [1.334, 1.699, 11.952], [9.64, 5.881, 13.113], [6.187, 8.418, 11.613], [2.248, 2.679, 12.565], [2.313, 5.959, 17.194], [3.886, 2.482, 18.153], [3.136, 5.576, 11.99], [7.588, 8.454, 15.442], [0.276, 7.844, 18.396], [1.743, 5.274, 12.4], [8.313, 1.017, 13.735], [2.294, 2.687, 17.867], [10.467, 9.012, 10.9], [1.057, 10.261, 10.29], [9.714, 0.87, 14.241], [4.156, 8.847, 10.903], [2.038, 9.585, 11.39], [9.662, 1.471, 10.221], [4.523, 6.613, 13.995], [10.409, 8.753, 13.434]]}, "structure_after_r2SCAN": {"cell_angstrom": [10.5, 10.5, 28.0], "elements": "O Si Si O O O Si O O O O Si O Si Si O Si Si O O O Si Si O O O O O O O O O Si O O O Si Si O O O Si O O O O Si O Si O Si O O O O Si O O Si Si O O Si Si O O Si O Si O O O Hf O O Hf O O Hf O O O Hf Hf Hf O O Hf O O Hf O O Hf O O O Hf O O O O O O Hf Hf O O O O O O O O O O O Hf Hf O O O O O O Hf Hf O O Hf O O Hf Hf Hf O O O O Hf O Hf Hf Hf O Be O O O Be Be Be O Be O O Be Be O O Be O Be Be Be O O Be", "tags": "110111100111101011111011101101111001010000000011000001100111110010010000122122112221122122111222111111122111211212221221112122122211222221111221111111111111111111111111", "positions_angstrom": [[1.458, 2.433, 9.473], [1.742, 7.908, 9.276], [0.545, 3.571, 8.791], [5.972, 2.278, 14.424], [0.052, 4.63, 9.924], [5.892, 5.324, 12.262], [7.224, 4.605, 11.604], [4.433, 6.752, 5.204], [5.133, 9.379, 5.7], [9.061, 9.502, 10.604], [4.853, 5.511, 9.433], [10.009, 6.025, 10.584], [0.396, 6.028, 12.025], [8.955, 9.348, 6.841], [7.837, 7.756, 13.952], [5.259, 4.156, 5.26], [4.382, 2.618, 14.245], [0.483, 3.866, 14.401], [3.567, 10.265, 11.897], [7.38, 0.775, 9.461], [4.898, 7.633, 11.44], [8.358, 6.497, 8.095], [4.521, 1.071, 11.717], [5.994, 0.864, 12.361], [4.797, 1.384, 10.146], [4.256, 7.725, 7.642], [8.78, 6.522, 9.625], [9.798, 4.996, 14.25], [6.817, 6.023, 8.018], [4.251, 4.141, 14.669], [8.616, 5.494, 11.813], [9.446, 7.616, 13.584], [5.845, 0.342, 9.409], [9.848, 2.943, 7.817], [9.446, 10.3, 8.055], [3.331, 1.522, 14.778], [4.066, 5.213, 5.638], [0.774, 1.367, 10.511], [5.896, 3.523, 7.671], [5.955, 1.586, 5.745], [10.474, 4.151, 5.528], [6.244, 3.152, 6.125], [1.408, 8.662, 7.878], [2.59, 8.597, 5.637], [10.284, 9.016, 5.915], [8.441, 7.936, 7.415], [4.542, 6.314, 12.315], [7.379, 3.202, 12.401], [6.064, 0.06, 6.359], [7.864, 3.404, 5.938], [1.165, 8.214, 6.345], [2.559, 4.74, 5.191], [1.379, 4.453, 7.694], [5.654, 9.462, 10.285], [3.895, 2.433, 12.544], [1.242, 4.994, 6.142], [0.971, 6.608, 6.174], [2.417, 6.466, 9.061], [7.004, 1.839, 13.204], [8.9, 0.214, 9.57], [0.017, 10.178, 14.328], [6.994, 4.25, 10.031], [9.262, 3.897, 6.602], [3.867, 6.323, 8.431], [2.806, 8.666, 10.233], [5.434, 0.229, 7.858], [4.122, 8.143, 6.044], [0.375, 7.58, 10.103], [6.134, 4.733, 8.732], [9.126, 5.378, 7.244], [7.634, 10.082, 6.202], [3.843, 5.244, 7.237], [5.526, 5.676, 15.072], [5.59, 8.099, 20.814], [5.588, 0.322, 20.621], [0.394, 2.693, 16.974], [9.089, 8.099, 20.813], [7.341, 5.613, 22.576], [1.942, 10.56, 14.886], [7.415, 4.262, 18.836], [9.092, 0.322, 20.621], [0.339, 3.172, 22.626], [9.089, 4.32, 22.202], [9.159, 5.381, 18.435], [7.288, 2.987, 17.334], [3.838, 5.613, 22.576], [9.087, 2.848, 20.813], [3.346, 7.901, 17.151], [3.838, 8.421, 22.628], [7.339, 3.171, 22.631], [8.961, 0.314, 18.495], [7.344, 1.57, 19.002], [6.169, 4.59, 16.693], [9.091, 9.569, 22.204], [0.34, 8.421, 22.627], [0.34, 0.364, 22.578], [7.085, 8.256, 12.662], [2.216, 4.95, 18.491], [3.949, 6.832, 18.985], [2.748, 8.955, 15.51], [7.352, 6.871, 18.821], [9.537, 8.979, 17.817], [0.253, 4.142, 18.517], [0.338, 5.614, 22.576], [2.09, 4.319, 22.202], [7.812, 8.084, 17.124], [4.163, 4.223, 18.596], [5.28, 6.988, 16.709], [7.339, 0.362, 22.578], [3.788, 1.502, 19.066], [7.452, 6.204, 14.566], [9.091, 5.573, 20.618], [1.133, 4.142, 15.83], [2.09, 0.322, 20.621], [5.59, 5.573, 20.62], [5.59, 2.848, 20.815], [7.108, 9.76, 18.012], [5.59, 4.32, 22.203], [7.339, 6.984, 21.102], [0.323, 1.218, 18.934], [5.392, 2.06, 17.308], [9.054, 6.525, 16.714], [2.09, 2.847, 20.813], [8.9, 4.105, 16.602], [3.84, 3.172, 22.628], [3.839, 1.733, 21.104], [5.62, 5.624, 18.434], [7.34, 8.421, 22.63], [2.088, 5.573, 20.619], [2.09, 9.569, 22.203], [0.177, 6.802, 18.968], [4.039, 9.738, 17.952], [0.338, 6.983, 21.101], [5.59, 9.569, 22.204], [0.338, 1.733, 21.103], [2.089, 8.099, 20.811], [3.839, 0.363, 22.579], [1.667, 8.86, 18.152], [1.382, 0.767, 16.636], [2.173, 0.277, 18.458], [0.933, 9.0, 12.263], [7.338, 1.733, 21.104], [3.839, 6.984, 21.102], [5.532, 0.446, 18.49], [1.563, 3.996, 13.165], [8.919, 5.375, 15.577], [0.028, 2.3, 14.663], [8.977, 1.617, 17.025], [1.35, 1.713, 11.977], [9.668, 6.027, 13.032], [6.229, 8.478, 11.472], [2.264, 2.757, 12.496], [2.299, 6.243, 17.05], [3.915, 2.77, 18.009], [3.169, 5.638, 11.902], [7.607, 8.671, 15.272], [0.316, 8.128, 18.195], [1.77, 5.363, 12.304], [8.28, 1.108, 13.743], [2.327, 2.949, 17.73], [10.511, 9.081, 10.88], [1.089, 10.312, 10.264], [9.691, 1.018, 14.203], [4.2, 8.899, 10.822], [2.087, 9.652, 11.354], [9.686, 1.512, 10.217], [4.502, 6.816, 13.868], [10.433, 8.893, 13.386]]}, "run_times": ["melt and quench of 2 cells with the learned potential PET-MAD, 64 runs (168 atoms): 2,757 to 4,748 s each on 4 vCPUs (AMD EPYC, Intel Xeon).", "r²SCAN relaxation, 128 runs (168 atoms): 110 to 756 s each on 16 vCPUs (AMD EPYC, Intel Xeon).", "HSE06 single point, 4 runs (168 atoms): 396 to 638 s each on 16 vCPUs (AMD EPYC, Intel Xeon)."]}